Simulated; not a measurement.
{"formula": "KY(TeO3)2", "space_group": "Pnma", "property": "spin–orbit splittings at the band edges", "method": {"name": "r²SCAN with spin–orbit coupling", "program": "dft", "known_error": "In our tests on 11 semiconductors with no atom heavier than tellurium, r²SCAN's split-off energies were typically 5% under the measured ones (in Carrier and Wei, arXiv:cond-mat/0403409), while its gaps are usually too narrow, and its spin splittings have had only one test against measurement (Sakano et al., arXiv:1205.3005)."}, "notes": ["The bands, and so the gap, were made self-consistent with spin–orbit coupling, with no atom moved.", "The crystal has an inversion, which with time reversal keeps every level twofold, so no band's spins are split.", "The remaining notes are on the crystal's structure and ground state.", "The gap in r²SCAN is typically 20 to 30% too narrow, by our tests."], "structure": {"cell": {"a": 13.617, "b": 6.013, "c": 8.601}, "sites": [["K", "4c", 0.1277, 0.25, 0.002], ["Y", "4c", 0.4086, 0.25, 0.7882], ["Te", "4c", 0.1975, 0.25, 0.5055], ["Te", "4c", 0.4205, 0.25, 0.2205], ["O", "4c", 0.3318, 0.25, 0.5534], ["O", "4c", 0.4791, 0.25, 0.0242], ["O", "8d", 0.0099, 0.5135, 0.8065], ["O", "8d", 0.2012, 0.0106, 0.368]], "relaxed_in": "r²SCAN", "starting_structure": "a measured one from the Crystallography Open Database"}, "values": {"r²SCAN_gap_without_the_coupling_eV": 3.45, "r²SCAN_gap_with_the_coupling_eV": 3.44, "valence_top_at": "Γ", "conduction_bottom_at": "Γ", "valence_spin_splitting_meV": 0, "valence_spin_splitting_coefficient_α_eV_Å": 0, "conduction_spin_splitting_meV": 0, "conduction_spin_splitting_coefficient_α_eV_Å": 0}, "ground_state": {"method": "r²SCAN", "program": "dft", "energy_above_hull_meV_per_atom": 0, "magnetic_order": "none"}, "notes_on_the_results": {"notes": ["Without the coupling, neither edge is a threefold level that lies clear of the other bands, so no split-off energy is given."]}, "run_times": {"this_property": ["r²SCAN+SOC single point with band energies (40 atoms, 18 k-points, with a search for the band edges over many further k-points): 2.7 min on 16 vCPUs (Intel Xeon)."]}}